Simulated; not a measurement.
{"formula": "Pr(HCO2)3", "space_group": "R3m", "property": "orbital make-up of the electronic states", "method": {"name": "r²SCAN, with Löwdin's projections of the states", "program": "our DFT code", "known_error": "In our tests on 61 crystals, our DFT code and VASP agreed within 0.05 eV on a centre and 1 point on a share nine times in ten, but another choice of orbitals often changes a share by 10 to 60% of itself, and typically moves a centre by 0.1 eV, or by 0.3 for an early metal's d and 0.7 for a metal's p."}, "notes": ["Our DFT code projects the states on free atoms' orbitals, made orthogonal by Löwdin's method, and our own script averages over energy, so counts and shares are approximate.", "A shell's centre is the mean energy of the middle 80% of its filled states, over all its element's atoms, and its marks are the means around their 10% and 90% points. Its count includes its share of the bonds, so a formally empty shell has one too.", "What a shell has below the lowest energy that is counted, as in the 2s bands of N, O and F, is left out, so its count can be short.", "Energies are from the valence-band top, and states are counted down to −12 eV. A shell may have gaps between its marks, so its centre is a mean and needn't be a level. Weight in a distant band can pull a mark far out, and the centre too.", "The shares of the highest filled and the lowest empty state are means over any states that are degenerate with them. Those within 0.3 eV can differ, since a flatter band nearby can outweigh that state.", "The rest of the states lies in shells that aren't named, such as most elements' outer s, or in no orbital, as between the atoms. Most metals' empty p shells aren't projected on, so their neighbours' counts and shares take in part of that weight.", "The d shell of Pr is wide enough to take in part of the neighbours' states, so its weight in the filled states can be too high.", "The remaining notes are on the crystal's structure and ground state.", "Pr is calculated as trivalent, with its 4f electrons held in the core, so their moment and levels are left out. Its PAW file is pslibrary's, regenerated with an added f projector that was set by agreement with VASP.", "Pr's filled 4f level can really lie above the anions' bands, and narrow the gap greatly.", "The gap in r²SCAN is usually too narrow, unless a real 4f level lies inside it."], "structure": {"cell": {"a": 10.645, "c": 4.115}, "sites": [["Pr", "3a", 0, 0, 0], ["H", "9b", 0.1613, 0.8387, 0.4599], ["C", "9b", 0.1803, 0.8197, 0.207], ["O", "9b", 0.1345, 0.8655, 0.9827], ["O", "9b", 0.2483, 0.7517, 0.1633]], "relaxed_in": "r²SCAN", "starting_structure": "a measured one from the Crystallography Open Database"}, "values": {"filled_shells": {"Pr 5d": {"electrons_per_atom": 1.1, "centre_eV": -3.61, "lower_mark_eV": -7.4, "upper_mark_eV": -0.9}, "H 1s": {"electrons_per_atom": 0.8, "centre_eV": -5.38, "lower_mark_eV": -9.0, "upper_mark_eV": -0.4}, "C 2p": {"electrons_per_atom": 1.9, "centre_eV": -5.7, "lower_mark_eV": -8.7, "upper_mark_eV": -3.7}, "O 2p": {"electrons_per_atom": 4.7, "centre_eV": -2.95, "lower_mark_eV": -6.9, "upper_mark_eV": -0.6}}, "shares_within_0.3_eV_of_the_valence_band_top_percent": {"O 2p": 79, "H 1s": 10, "C 2p": 4, "Pr 5d": 2, "the rest": 5}, "shares_within_0.3_eV_of_the_conduction_band_bottom_percent": {"C 2p": 51, "O 2p": 28, "Pr 5d": 14, "the rest": 7}, "shares_of_the_highest_filled_state_percent": {"O 2p": 79, "H 1s": 10, "C 2p": 4, "Pr 5d": 2, "the rest": 5}, "shares_of_the_lowest_empty_state_percent": {"C 2p": 50, "O 2p": 27, "Pr 5d": 16, "the rest": 7}}, "ground_state": {"method": "r²SCAN", "program": "our DFT code", "energy_above_hull_meV_per_atom": 120, "magnetic_order_without_4f_moments": "none"}, "run_times": {"this_property": ["Our DFT code, r²SCAN single point with density of states (13 atoms, 7×7×7 k-mesh, 15×15×15 k-mesh for the density of states): 19 s on 16 vCPUs (AMD EPYC)."]}}